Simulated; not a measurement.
{"formula": "InAl2As3", "space_group": "Cc", "property": "point defect", "of": {"defect": "Mg on In's site"}, "method": {"name": "HSE06 supercell at one k-point, with the atoms held where r²SCAN+rVV10 left them after a search in PBEsol, and corrected for its size", "program": "VASP 6.6.1, with our DFT code for the band gap and the permittivities, and pydefect 0.10.1 for the correction", "known_error": "Only two deep acceptors' levels were checked, which were 0.06 and 0.13 eV deeper than measured."}, "notes": ["Charges from +1 to −1 were calculated, in a supercell of 48 atoms whose images lie 10.8 Å apart. There, at one mean-value k-point, away from Γ, VASP relaxed six defect structures with PBEsol, and then, with r²SCAN+rVV10, the best at each charge that the defect held. A relaxation stops, often at its first step in the second functional, once it is predicted to gain under 4 meV more in the first or 8 meV in the second, and that gain is counted. One that runs out of steps may have up to 50 meV left. The size correction (after Kumagai and Oba) uses a static permittivity of 11.4 to 11.6 by axis.", "Only the nearest neighbours are listed, so longer bonds may be left out.", "A shallow level's depth isn't the hybrid's own, since the model takes its mass and permittivity from the study in r²SCAN.", "The remaining notes are on the crystal's structure and ground state.", "The gap in r²SCAN+rVV10 is typically 20 to 30% too narrow, by our tests."], "caution": "Some of these results are doubtful; see the notes after them.", "values": {"host_band_gap_eV": 2.04, "stable_charges": [0, -1], "transition_levels": [{"charges": "0/-1", "above_valence_band_eV": 0.04, "below_conduction_band_eV": 1.99, "kind": "shallow acceptor"}]}, "structure": {"cell": {"a": 7.094, "b": 12.304, "c": 7.09, "beta": 109.35}, "sites": [["In", "4a", 0, 0.0862, 0], ["Al", "4a", 0.0007, 0.2534, 0.5007], ["Al", "4a", 0.0006, 0.4172, 1], ["As", "4a", 0.1075, 0.4178, 0.3675], ["As", "4a", 0.1329, 0.2605, 0.8693], ["As", "4a", 0.1367, 0.0926, 0.3901]], "relaxed_in": "r²SCAN+rVV10", "starting_structure": "a calculated one from the Alexandria database"}, "ground_state": {"method": "r²SCAN+rVV10", "program": "our DFT code", "energy_above_hull_meV_per_atom": 3, "magnetic_order": "none"}, "notes_on_the_results": {"notes": ["VASP then ran HSE06 on two of the defect's structures and on the perfect cell, with the atoms held. Those are the states that were stable in r²SCAN or might become so, and the hybrid hasn't tested any other charge. The valence-band top is the perfect cell's highest level, moved by r²SCAN's step from its k-point to the true top, and the gap of 2.0 eV is HSE06's by our DFT code.", "As the Fermi level rises through the gap, the defect's charge goes from 0 to −1. (0/−1) is shallow: no deeper state of its hole was found, and a hydrogen-like model with a calculated band mass of 0.42 free-electron masses binds it by roughly 0.043 eV. No positive state was found to be stable in the gap.", "Counting from the valence-band top, the study from r²SCAN+rVV10's energies, in the same gap, has (0/−1) shallow, about 0.043 eV from the valence-band top by a hydrogen-like model.", "At a charge of −1, it has 4 As at 2.57 Å, where In had 4 As at 2.62 Å.", "In HSE06 some of the charge is in a band at a charge of 0, so that state is left out.", "These further numbers aren't settled. A state at a charge of 0 isn't counted, since some of the charge is in a band. If it is counted, then by HSE06's own states, at 0 and −1, (0/−1) lies 0.25 eV above the valence-band top. The energy of so spread a hole depends on the cell. At its one k-point, the perfect crystal's highest filled level lies 0.07 eV below the valence-band top, and the hole gains up to 0.11 eV by exchange with itself."]}, "run_times": {"this_property": ["Our DFT code, r²SCAN single point, 2 runs (12 atoms): 22 s (36 k-points) and 24 s (135 k-points) on 4 vCPUs.", "Our DFT code, r²SCAN single point with band energies, 3 runs (12 atoms): from 26 s (4×4×4 k-mesh, bands at 4 k-points) to 30 s (36 k-points, bands at 64 k-points) on 4 vCPUs (Intel Xeon), summing to 83 s.", "Our DFT code, HSE06 single point with band energies (12 atoms, 36 k-points, bands at 2 k-points): 85 s on 16 vCPUs (AMD EPYC).", "Our DFT code, r²SCAN DFPT Γ-point phonons, permittivity and Born charges with their ground state (12 atoms, 60 k-points, 6×6×6 k-mesh for the density and further k-points of its own for the field's response): 10 min on 4 vCPUs (Intel Xeon 6975P-C).", "pydefect, finite-size charge corrections, 6 runs: 2 to 3 s each on 4 vCPUs, summing to 17 s.", "Its runs, timed or not, include those on the perfect crystal, and the semilocal search for the defect's structures."]}}